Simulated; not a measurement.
{"material": "amorphous Zr₅₇Hf₃₃Nb₁₀ oxide", "nominal_atomic_percent": {"Hf": 10.82, "Nb": 3.28, "O": 67.21, "Zr": 18.69}, "how_its_cells_were_made": "The learned potential PET-MAD-S 1.6 cooled 6 melts of about 99 atoms (starting temperature 4200 to 4500 K) at 92 to 99 K/ps, with its pressure corrected to DFT's, to 45% of their starting temperature, and then to 300 K in a few ps. VASP, in r²SCAN+rVV10 without spin, then relaxed each glass's atoms and volume at 0 K. Springs kept the hot anions from pairing. So fast a quench leaves more disorder than a real glass has, and the composition may really crystallise or unmix.", "cell": "Number 4 of 6. One cell's values scatter about the glass's.", "atoms_in_the_cell": {"Hf": 11, "Nb": 4, "O": 68, "Zr": 18}, "structure": {"method": "A learned potential's quench, last relaxed in r²SCAN+rVV10 by our DFT code.", "cubic_cell_side_angstrom": 11.018, "positions_angstrom": {"Hf": [[1.46, 7.46, 0.82], [4.83, 8.85, 6.71], [8.98, 2.08, 5.59], [1.22, 5.76, 9.28], [3.75, 0.13, 4.57], [2.93, 0.45, 7.77], [5.92, 7.25, 0.75], [6.78, 1.72, 3.32], [9.04, 3.79, 2.19], [7.61, 7.01, 3.62], [1.39, 2.9, 3.75]], "Nb": [[7.87, 4.36, 9.8], [5.1, 5.5, 5.33], [6.75, 9.83, 2.36], [8.37, 0.8, 8.7]], "O": [[6.84, 3.25, 2.11], [8.98, 0.04, 5.1], [0.13, 3.57, 2.22], [0.72, 4.57, 7.57], [8.58, 2.9, 8.83], [1.86, 7.19, 2.83], [2.17, 10.69, 6.05], [5.18, 6.89, 7.0], [8.7, 10.13, 8.03], [8.36, 7.98, 9.43], [7.4, 1.35, 7.16], [5.13, 7.33, 9.86], [1.63, 2.12, 8.06], [2.04, 5.52, 0.27], [0.08, 6.22, 5.03], [4.91, 11.0, 6.37], [7.77, 8.11, 1.7], [6.94, 0.7, 9.92], [4.52, 1.77, 8.41], [8.87, 7.43, 6.95], [7.08, 9.02, 4.17], [4.98, 5.42, 0.81], [10.3, 9.25, 10.4], [3.81, 0.03, 10.51], [10.08, 1.25, 7.19], [1.9, 9.62, 0.52], [8.94, 3.86, 0.25], [1.3, 10.53, 8.77], [4.95, 1.85, 4.36], [7.54, 6.14, 0.01], [10.5, 9.32, 6.5], [3.67, 7.77, 1.07], [10.05, 1.12, 9.75], [9.63, 3.78, 6.49], [4.71, 4.03, 6.52], [2.17, 7.63, 9.82], [10.84, 6.57, 10.62], [3.64, 3.33, 10.8], [6.96, 6.08, 5.27], [10.63, 7.85, 1.77], [0.47, 3.86, 9.98], [4.08, 9.06, 4.92], [5.56, 10.86, 3.34], [5.64, 7.26, 2.83], [8.77, 5.48, 8.55], [5.69, 9.36, 0.81], [3.69, 6.53, 4.81], [3.06, 5.02, 8.58], [3.28, 9.92, 2.82], [3.81, 9.53, 8.28], [9.18, 7.94, 4.41], [6.13, 3.47, 10.34], [8.77, 5.62, 2.78], [1.45, 1.36, 0.6], [5.13, 4.59, 3.69], [0.23, 6.99, 7.97], [7.06, 2.66, 5.14], [4.75, 1.61, 1.42], [2.78, 3.58, 2.34], [2.38, 1.17, 3.38], [2.0, 4.05, 5.18], [0.04, 1.84, 4.83], [0.54, 9.69, 3.96], [7.79, 0.26, 2.07], [8.83, 2.32, 3.51], [6.3, 5.2, 8.68], [6.77, 8.87, 7.05], [3.3, 1.84, 6.18]], "Zr": [[2.62, 3.62, 6.97], [0.08, 7.79, 3.75], [3.66, 8.91, 10.26], [4.64, 5.03, 9.83], [0.23, 10.89, 5.46], [10.69, 2.85, 8.28], [5.17, 1.61, 10.32], [1.64, 3.54, 0.58], [8.4, 9.3, 5.83], [3.7, 7.91, 3.23], [10.12, 8.62, 8.4], [4.76, 3.73, 1.88], [3.01, 0.32, 1.48], [5.5, 2.01, 6.37], [9.19, 7.48, 0.24], [10.2, 5.75, 6.64], [7.15, 6.98, 8.04], [0.48, 10.88, 10.46]]}}, "density": {"method": "The volume that VASP's r²SCAN+rVV10 gave after the learned potential's quench.", "known_error": "It was 4% from the measured density (root mean square) in 45 oxide glasses and dense films.", "g_per_cm3": 6.29}, "thermal_conductivity": {"method": "Calculated by the harmonic theory of Allen and Feldman, in r²SCAN+rVV10 without spin, by our plane-wave PAW DFT code. That relaxed the cell's atoms again at its volume, to 0.003 eV/Å, and found its force constants by perturbation theory, at 500 eV and Γ. They were interpolated to 4×4×4 wavevectors, with the long-ranged forces of the Born charges. A mode's diffusivity sums its couplings to the others by the heat flux, and we gave that sum's delta function a Gaussian's standard deviation of 1.1 meV, which is four spacings of the lower half of the modes. The modes have Bose–Einstein statistics, and the structure is frozen at every temperature. Anharmonicity, the long free paths of sound waves, any electrons' heat and a film's interfaces are left out.", "known_error": "It usually reads low, and it failed its check on films. For about 55 bulk oxide glasses at room temperature, it gave a median 0.8 of the measured value, and 0.65 to 1.1 for eight in ten. About a quarter of those were measured as diffusivities, which we multiplied by our own heat capacities. For 19 oxide and nitride films the median was 0.8 too, but that range was 0.5 to 1.6, and it predicted the changes between one laboratory's films no better than assuming none. In–Zn and In–Ga–Zn oxides read 0.45 to 0.75, and no oxide of Hf or Zr could be checked. Other temperatures are nearly unchecked, and the cold values can be much lower still, as Si₃N₄'s was at 100 K.", "at_300_k_w_per_m_k": 0.844, "along_x_y_and_z_at_300_k_w_per_m_k": [0.843, 0.848, 0.839], "by_temperature_w_per_m_k": {"100 K": 0.406, "150 K": 0.571, "200 K": 0.693, "250 K": 0.781, "300 K": 0.844, "400 K": 0.923, "500 K": 0.967, "600 K": 0.994}}, "dielectric_response": {"method": "Perturbation theory in r²SCAN+rVV10 by our DFT code, on a shifted 2×2×2 mesh, with the ions' part from the harmonic modes at Γ. One soft mode can dominate that part in a cell.", "known_error": "These weren't themselves checked against measurements. In 356 oxide cells both constants were a median 2% above those of a method in VASP, whose static constant erred by about 25% against measured oxides. That one was 1.6 to 1.8 times too high for five of nine films with much La or Zr, and only 0.4 to 0.6 of the four highest measured constants, those of Nb₂O₅, SrTa₂O₆, LaLuO₃ and a bismuth borate.", "electronic_dielectric_constant": 4.4, "static_dielectric_constant": 21.2, "mean_born_charges_e": {"Hf": 4.9, "Nb": 5.73, "O": -2.51, "Zr": 5.2}}, "run_times": ["r²SCAN+rVV10 relaxation, perturbation theory with a field and Allen–Feldman sums in our DFT code (101 atoms): 777 s on 16 vCPUs (AMD EPYC)."]}